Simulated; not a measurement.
{"formula": "BaBiBS4", "space_group": "C2/m", "property": "point defect", "of": {"defect": "interstitial H"}, "method": {"name": "HSE06 supercell at one k-point, with the atoms held where r²SCAN left them after a search in PBEsol, and corrected for its size", "program": "VASP 6.6.1, with our DFT code for the band gap and the permittivities, and pydefect 0.10.1 for the correction", "known_error": "Hydrogen's levels were 0.09 eV from measured ones on average in eight semiconductors."}, "notes": ["Only its likeliest places were calculated, so a lower one may have been missed. Only the nearest neighbours are listed, so longer bonds may be left out.", "In such a compound of Bi, HSE06's gap may be too wide as well as too narrow, and the levels' depths err with it.", "The remaining notes are on the crystal's structure and ground state.", "Without spin–orbit coupling, the gap in r²SCAN of a compound of Pb, Bi or Po can be far wider than the real one, as it is in PbTe and Bi₂Te₃.", "With spin–orbit coupling a gap in r²SCAN is usually too narrow, so it needn't be nearer the real one than the gap without."], "structure": {"cell": {"a": 15.173, "b": 6.269, "c": 7.676, "beta": 101.29}, "sites": [["Ba", "4i", 0.1805, 0, 0.1905], ["Bi", "4i", 0.4515, 0, 0.2419], ["B", "4i", 0.1041, 0, 0.656], ["S", "4i", 0.0348, 0, 0.82], ["S", "4i", 0.3397, 0, 0.9546], ["S", "8j", 0.1395, 0.2477, 0.5708]], "relaxed_in": "r²SCAN", "starting_structure": "a measured one from the Crystallography Open Database"}, "values": {"host_band_gap_eV": 2.79, "stable_charges": [1, -1], "transition_levels": [{"charges": "+1/-1", "above_valence_band_eV": 1.8, "below_conduction_band_eV": 0.99}]}, "ground_state": {"method": "r²SCAN", "program": "our DFT code", "energy_above_hull_meV_per_atom": 0, "magnetic_order": "none"}, "notes_on_the_results": {"notes": ["Charges from +1 to −1 were calculated, in a supercell of 56 atoms whose images lie 9.9 Å apart. There, at one mean-value k-point, away from Γ, VASP relaxed ten defect structures with PBEsol, and then, with r²SCAN, the best at each charge that the defect held. A relaxation stops, often at its first step in the second functional, once it is predicted to gain under 4 meV more in the first or 8 meV in the second, and that gain is counted. One that runs out of steps may have up to 50 meV left. The size correction (after Kumagai and Oba) uses a static permittivity taken as 8 to over 200 by axis. In our DFT code's perturbation theory with r²SCAN a polar vibration is too near zero in frequency to fix the permittivity, and that vibration is taken as real and very soft.", "VASP then ran HSE06 on four of the defect's structures and on the perfect cell, with the atoms held. Those are the states that were stable in r²SCAN or might become so, and the hybrid hasn't tested any other charge. The valence-band top is the perfect cell's highest level, moved by r²SCAN's step from its k-point to the true top, and the gap of 2.8 eV is HSE06's by our DFT code. These values leave out spin–orbit coupling, which narrows the ground state's gap by 0.31 eV.", "As the Fermi level rises through the gap, the defect's charge goes from +1 to −1. (+1/−1) lies 1.80 eV above the valence-band top and 0.99 eV below the conduction-band bottom. It takes more than one electron at once (negative U), and there the charge 0 lies 0.39 eV higher.", "Counting from the valence-band top, the study from r²SCAN's energies, in the same gap, has (+1/−1) at 1.75 eV.", "At a charge of +1, it has 1 S at 1.35 Å. At a charge of −1, it has 2 B at 1.35 Å."]}, "run_times": {"this_property": ["Our DFT code, r²SCAN single point (14 atoms, 30 k-points): 9 s on 4 vCPUs (AMD EPYC).", "Our DFT code, HSE06 single point with band energies (14 atoms, 30 k-points, bands at 5 k-points): 3.0 min on 16 vCPUs (AMD EPYC).", "Our DFT code, r²SCAN single point with band energies (14 atoms, 64 k-points, bands at 4 k-points): 15 s on 4 vCPUs (AMD EPYC).", "Our DFT code, r²SCAN DFPT Γ-point phonons, permittivity and Born charges with their ground state (14 atoms, 48 k-points, further k-points of its own for the field's response): 59 s on 16 vCPUs (AMD EPYC).", "Our DFT code, r²SCAN DFPT Γ-point phonons with their ground state (14 atoms, 192 k-points): 82 s on 16 vCPUs (AMD EPYC).", "pydefect, finite-size charge corrections, 20 runs: 3 to 7 s each on 4 vCPUs (AMD EPYC), summing to 92 s.", "Its runs, timed or not, include those on the perfect crystal, and the semilocal search for the defect's structures."]}}